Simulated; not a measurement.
{"formula": "HfMoZn4", "space_group": "F-43m", "property": "electric field gradients and quadrupole couplings", "method": {"name": "r²SCAN", "program": "dft", "known_error": "In our tests on 74 crystals, 83 quadrupole couplings of various elements lay typically 10% from the measured ones, and within 25% four times in five, though small ones can be far off."}, "notes": ["The gradients are for atoms at rest. Vzz is the tensor's principal value of largest size. A coupling is the size of eQVzz/h, for the isotope's tabulated quadrupole moment Q (Stone, IAEA, INDC(NDS)-0833, 2021).", "Spin–orbit coupling is left out, which can move the gradients at and beside Hf. In our tests it moved some heavy elements' by next to nothing, and Bi's in Bi₂Se₃ by over half."], "values": {"sites": {"Hf": {"Vzz_1e21_V_per_m2": 0.0}, "Mo": {"Vzz_1e21_V_per_m2": 0.0}, "Zn": {"Vzz_1e21_V_per_m2": 5.24, "asymmetry": 0.0, "Vzz_axis": "along ⟨111⟩", "isotope": "67Zn", "quadrupole_coupling_size_MHz": 15.5, "highest_NQR_line_MHz": 4.64}}}, "structure": {"cell": {"a": 7.071}, "sites": [["Hf", "4a", 0, 0, 0], ["Mo", "4c", 0.25, 0.25, 0.25], ["Zn", "16e", 0.6244, 0.6244, 0.6244]], "relaxed_in": "r²SCAN", "starting_structure": "a calculated one from the Open Quantum Materials Database"}, "ground_state": {"method": "r²SCAN", "program": "dft", "energy_above_hull_meV_per_atom": 0, "magnetic_order": "none"}, "notes_on_the_results": {"notes": ["Among the atoms of Zn, Vzz lies along 4 different directions."]}, "run_times": {"this_property": ["r²SCAN single point with electric field gradients, 2 runs (6 atoms): 17 s (13×13×13 k-mesh) and 31 s (17×17×17 k-mesh) on 4 vCPUs (AMD EPYC)."]}}